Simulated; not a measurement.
{"formula": "Al4GeS7", "space_group": "Pmn2_1", "property": "lattice thermal conductivity", "of": {"temperature_K": 300}, "method": {"name": "the phonons' Boltzmann equation with three-phonon, four-phonon and isotope scattering, and wave-like tunnelling between branches, on forces from r²SCAN", "program": "The DFT code, phono3py 4.13 and FourPhonon 1.3, with our own scripts for the force constants", "known_error": "In our test of r²SCAN near 300 K on 7 crystals with such strongly damped phonons, it was typically a factor of 1.4 from the measured value, and mostly too low."}, "notes": ["The crystal is taken as perfectly ordered, and any mixing of its elements on one kind of site, as in a solid solution, would usually lower the conductivity, and greatly if their masses differ widely.", "The conductivity is a mean over directions, for the perfect lattice as it is at 0 K, whether or not that survives to this temperature.", "The force constants were fitted to the forces in 70 randomly displaced supercells, with Born charges found by perturbation theory with r²SCAN.", "The strongest bonds set the cubic forces' share, which says little of a loosely held atom.", "The carriers' medians are weighted by the heat that each mode carries, and that of the free path needn't be the product of the other two. These medians follow whichever modes still carry the heat, so more scattering can raise them.", "Branches are counted from the lowest at each wavevector.", "The phonons' mesh has 243 wavevectors, and a listed mode's share of the heat is that of all its equivalent wavevectors together. The modes nearest Γ also stand for the longer waves that the mesh misses, so their shares, and those of the lowest frequencies, depend on the mesh. The four-phonon rates are sampled at random, so the lifetime and share of a mode that is scattered mostly that way can be far off.", "Tunnelling between branches is in the conductivity, and is left out of the shares of the heat and of the medians.", "An element's sites are numbered in the order in which the structure lists them.", "Wavevectors q are in the reciprocal axes of the conventional cell.", "The remaining notes are on the crystal's structure and ground state.", "The gap in r²SCAN is typically 20 to 30% too narrow, by our tests."], "caution": "Some of these results are doubtful; see the notes after them.", "structure": {"cell": {"a": 15.062, "b": 6.283, "c": 6.061}, "sites": [["Al", "4b", 0.1219, 0.1763, 0], ["Al", "4b", 0.2497, 0.3281, 0.4698], ["Ge", "2a", 0, 0.6766, 0.6667], ["S", "2a", 0, 0.324, 0.8476], ["S", "4b", 0.1165, 0.825, 0.9052], ["S", "4b", 0.1253, 0.1848, 0.3623], ["S", "4b", 0.2456, 0.3288, 0.8528]], "relaxed_in": "r²SCAN", "starting_structure": "a calculated one from the Alexandria database"}, "values": {"conductivity_W_per_m_K": 0.68, "conductivity_by_axis_W_per_m_K": {"a": 0.57, "b": 0.67, "c": 0.79}, "isotopically_pure_conductivity_W_per_m_K": 0.69, "conductivity_in_100_nm_grains_W_per_m_K": 0.66, "conductivity_by_axis_within_one_100_nm_grain_W_per_m_K": {"a": 0.57, "b": 0.64, "c": 0.77}, "frequency_below_which_heat_is_carried_in_100_nm_grains_cm-1": {"50%": 146, "90%": 363}, "percent_of_heat_by_the_lowest_three_branches_in_100_nm_grains": 18, "lattice_thermal_diffusivity_mm2_per_s": 0.46, "isochoric_heat_capacity_MJ_per_m3_K": 1.48, "heat_carriers": {"median_free_path_nm": 1.5, "median_speed_km_per_s": 1.4, "median_lifetime_ps": 1.1, "percent_of_heat_capacity_that_carries_half_the_heat": 7.6}, "frequency_below_which_heat_is_carried_cm-1": {"50%": 143, "90%": 360}, "percent_of_heat_by_frequency_cm-1": {"0 to 50": 25, "50 to 100": 15, "100 to 150": 12, "150 to 200": 22, "200 to 250": 6, "250 to 300": 2, "300 to 350": 6, "350 to 400": 3, "400 to 450": 3, "450 to 500": 2, "over 500": 3}, "percent_of_heat_by_branch": {"1": 6, "2": 9, "3": 4, "4": 4, "5": 5, "6": 2, "7 to 72": 70}, "modes_that_carry_the_most_heat": [{"branch": 2, "at": "q = (0, 1/9, 0)", "equivalent_wavevectors": 2, "frequency_cm-1": 17, "speed_km_per_s": 2.7, "lifetime_ps": 15, "percent_of_heat": 2.8}, {"branch": 2, "at": "q = (1/3, 0, 1/9)", "equivalent_wavevectors": 4, "frequency_cm-1": 27, "speed_km_per_s": 3.1, "lifetime_ps": 3.6, "percent_of_heat": 1.8}, {"branch": 5, "at": "q = (1/3, 1/9, 0)", "equivalent_wavevectors": 4, "frequency_cm-1": 46, "speed_km_per_s": 2.7, "lifetime_ps": 3.5, "percent_of_heat": 1.4}, {"branch": 1, "at": "q = (0, 1/9, 0)", "equivalent_wavevectors": 2, "frequency_cm-1": 13, "speed_km_per_s": 2.2, "lifetime_ps": 10, "percent_of_heat": 1.2}, {"branch": 4, "at": "q = (1/3, 0, 1/9)", "equivalent_wavevectors": 4, "frequency_cm-1": 33, "speed_km_per_s": 2.8, "lifetime_ps": 2.8, "percent_of_heat": 1.2}, {"branch": 3, "at": "q = (0, 0, 1/9)", "equivalent_wavevectors": 2, "frequency_cm-1": 30, "speed_km_per_s": 4.6, "lifetime_ps": 2.0, "percent_of_heat": 1.1}, {"branch": 2, "at": "q = (0, 2/9, 1/9)", "equivalent_wavevectors": 4, "frequency_cm-1": 35, "speed_km_per_s": 3.0, "lifetime_ps": 2.8, "percent_of_heat": 0.9}, {"branch": 2, "at": "q = (0, 1/9, 2/9)", "equivalent_wavevectors": 4, "frequency_cm-1": 33, "speed_km_per_s": 3.0, "lifetime_ps": 2.6, "percent_of_heat": 0.9}], "heat_capacity_weighted_anharmonic_linewidth_percent_of_frequency": 6.9, "that_linewidth_without_four_phonon_scattering_percent": 3.1, "cubic_forces_at_classical_thermal_displacements_percent_of_harmonic": 18, "four_phonon_percent_of_heat_carrying_phonons_scattering": 32, "tunnelling_percent_of_conductivity": 43}, "ground_state": {"method": "r²SCAN", "program": "dft", "energy_above_hull_meV_per_atom": 56, "magnetic_order": "none"}, "notes_on_the_results": {"notes": ["The conductivity would be 65% higher without four-phonon scattering, and unchanged in the relaxation-time approximation. The rise without four-phonon scattering is more than those collisions' share suggests, partly since it rests on modes with little other scattering, which are sampled coarsely.", "Our own correction for the longest sound waves, which phono3py's mesh samples poorly, gives 3% of the conductivity.", "The grains' walls are taken to scatter every phonon. The conductivity in grains includes 0.29 W/(m K) of tunnelling, which was calculated again with the walls' scattering added to the modes' widths. The values by axis within one grain include tunnelling.", "Tunnelling isn't calculated again for the mean values without four-phonon scattering and with one isotope of each element, but is held at 0.29 W/(m K).", "By the fitted force constants, the lowest optical mode at Γ is 26 cm⁻¹, moving the atoms mostly along c, with 71% of its kinetic energy on S (51% on S2 and 11% on S4), 16% on Al and 13% on Ge; and the lowest mode of the waves that double the cell, at q = (1/2, 0, 0), is 16 cm⁻¹, moving the atoms mostly along c, with 62% of its kinetic energy on S (31% on S2 and 14% on S4), 22% on Al (11% on Al2 and 10% on Al1) and 16% on Ge. Under 40 cm⁻¹ the fit can be off by tens of cm⁻¹, and can hide a weak instability. A mode can be low because its atoms are heavy, so these shares needn't show which atom is held most loosely.", "At 300 K its phonons are strongly damped. Heat then also shifts their frequencies, which is left out, and can change the value by a third or more.", "A separate calculation of its harmonic spectrum, by frozen waves, found no imaginary mode at its own wavevectors."]}, "run_times": {"this_property": ["Drawing of randomly displaced supercells: 2 s on 4 vCPUs (AMD EPYC).", "r²SCAN single point, 74 runs: from 7 s (72 atoms, 3 k-points) to 39 s (120 atoms, 8 k-points) on 16 vCPUs (AMD EPYC), summing to 19 min.", "r²SCAN DFPT permittivity and Born charges with their ground state (24 atoms, 18 k-points, further k-points of its own for the field's response): 17 s on 16 vCPUs (AMD EPYC).", "phono3py and FourPhonon, phonon Boltzmann transport with three-phonon scattering and randomly sampled four-phonon processes, after a fit of force constants to given forces (24 atoms, 243 three-phonon q-points): 7.9 min on 16 vCPUs (AMD EPYC).", "Together these used 7.2 vCPU-hours."]}}